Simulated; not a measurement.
{"material": "amorphous Hf₅₆Zr₃₃La₁₁ oxide", "family": "amorphous high-κ oxides", "design": {"base": "Hf", "second": "Zr", "second_percent": 33, "third": "La", "third_percent": 11, "fourth": null, "fourth_percent": 0, "nitrogen": 0}, "nominal_atomic_percent": {"Hf": 19.02, "La": 3.74, "O": 66.04, "Zr": 11.21}, "method": "One cell of this glass, which learned potentials quenched from the melt and DFT then relaxed. One cell's values scatter about the glass's. Springs kept the hot anions from pairing. So fast a quench leaves more disorder than a real glass has, and the composition may really crystallise or unmix. VASP then calculated the cells in r²SCAN+rVV10 at one k-point, without spin. A cell counts as relaxed if no force is over 0.15 eV/Å. A learned potential proposes how the ions follow a strain or a field, and directions in which it slides are pinned. That can leave one cell's modulus a fifth too high. The moduli are Voigt's averages, an upper bound. Neighbours are counted within 1.32 times the cation's usual distance to its three nearest anions, and their means are over the cations. The mean bond length averages each kind of bond's median. The formation energy is from the elements' crystals and molecules, whose runs had their own cutoff and k-meshes, with no correction. The electrons' responses are plain r²SCAN's. The spectrum is of independent electrons on a finer mesh, with the empty bands raised by HSE06's shift. Tauc's line is fitted where α is 30,000 to 200,000 per cm, and no gap is given where it ends well below the cells' lowest transitions. The index is at 633 nm, from ε∞ in a finite field, with that spectrum's dispersion.", "check_against_measurements": {"summary": "Against measurements on dense films and bulk glasses of oxides and oxynitrides, this method's mean error, and its root-mean-square error in a change, were: density 1% low and 5% (45 cases); Young's modulus 18% low and 21% (29 cases); index 1% high and 3% (34 cases); dielectric constant κ 3% low and 37% (76 cases); Tauc gap 13% low and 23% (31 cases, and 1 with no value). Over amorphous materials of all sorts, they were 1% high and 2% for 50 bond lengths, and 1% high and 13% for 53 coordination numbers. No formation energy or thermal conductivity was compared.", "properties": {"density": {"bar": "met", "least_change_taken_as_resolved": "12%"}, "Young's modulus": {"bar": "missed, with an error in a change of 21% (23% among films), against a bar of 11% and 64% for predicting no change", "least_change_taken_as_resolved": "26%"}, "refractive index": {"bar": "missed, with an error in a change of 4.1% among films, against a bar of 3.5% and 19% for predicting no change", "least_change_taken_as_resolved": "7%"}, "dielectric constant κ": {"bar": "missed, with an error in a change of 37% (45% among films), against a bar of 15% and 90% for predicting no change", "least_change_taken_as_resolved": "57%"}, "Tauc gap": {"bar": "missed, with an error in a change of 23%, against a bar of 9% and 39% for predicting no change", "least_change_taken_as_resolved": "26%"}, "mean bond length": {"bar": "missed, with an error in a change of 2.7% among films, against a bar of 2% and 22% for predicting no change", "least_change_taken_as_resolved": "4%"}, "mean coordination number": {"bar": "missed, with an error in a change of 13% (15% among films), against a bar of 10% and 69% for predicting no change", "least_change_taken_as_resolved": "17%"}}}, "known_limit": "In the comparison with measurements, five of nine films with much La or Zr had a calculated κ of 1.6 to 1.8 times the measured one, though two of LaLuO₃ had a third too little. So a rise in κ that comes from adding either may not be real.", "atoms_in_the_cell": {"Hf": 19, "La": 4, "O": 66, "Zr": 11}, "density_g_per_cm3": 7.8, "youngs_modulus_gpa": 154.706, "mean_coordination": 6.412, "mean_bond_length_angstrom": 2.16, "formation_energy_ev_per_atom": -3.725, "static_dielectric_constant": 19.683, "refractive_index": 2.12, "tauc_gap_ev": 5.388, "bulk_modulus_gpa": 138.879, "shear_modulus_gpa": 58.853, "electronic_dielectric_constant": 4.357, "hse06_gap_between_levels_at_gamma_ev": 5.204, "failures": [], "structure_from_the_learned_potential": {"cubic_cell_side_angstrom": 10.884, "positions_angstrom": {"Hf": [[0.33, 8.347, 5.911], [7.906, 9.051, 2.752], [7.381, 9.317, 6.427], [9.524, 1.027, 4.954], [2.328, 5.971, 0.534], [10.316, 7.08, 2.198], [1.757, 1.735, 5.527], [2.705, 0.122, 9.875], [0.269, 8.255, 9.878], [9.835, 1.559, 10.495], [7.738, 9.556, 10.139], [4.956, 1.423, 4.803], [7.842, 3.939, 4.587], [6.712, 3.114, 10.581], [5.251, 0.489, 8.164], [5.803, 6.803, 4.921], [0.295, 5.397, 4.764], [5.074, 10.171, 1.581], [1.957, 6.073, 7.768]], "La": [[4.732, 7.855, 9.162], [6.269, 6.27, 1.341], [1.098, 10.286, 2.375], [0.334, 2.997, 2.335]], "O": [[6.376, 2.692, 3.844], [6.598, 9.667, 8.356], [2.218, 7.967, 6.884], [5.64, 2.085, 6.817], [3.603, 2.842, 5.621], [10.016, 9.091, 2.419], [2.469, 3.989, 7.519], [10.544, 10.211, 5.593], [3.366, 9.476, 2.289], [0.544, 4.833, 8.817], [3.178, 0.415, 4.763], [10.854, 6.353, 0.241], [5.942, 8.505, 2.204], [9.054, 8.161, 6.49], [1.599, 7.319, 1.984], [4.523, 10.262, 10.494], [2.785, 4.093, 10.489], [1.945, 7.007, 9.548], [8.223, 2.123, 0.736], [8.536, 0.078, 6.716], [6.619, 7.933, 10.402], [1.383, 3.65, 4.549], [9.413, 4.843, 5.534], [10.465, 5.127, 2.868], [8.994, 2.609, 3.414], [0.032, 3.33, 10.822], [7.178, 4.526, 6.571], [4.481, 6.185, 3.256], [0.766, 1.24, 9.235], [9.343, 8.546, 10.535], [1.385, 9.642, 10.679], [7.129, 8.552, 4.558], [4.348, 8.234, 5.016], [10.793, 1.866, 6.491], [10.588, 7.285, 4.256], [5.63, 1.687, 1.019], [3.738, 9.882, 8.18], [5.33, 4.174, 0.692], [9.257, 0.041, 9.316], [8.331, 0.05, 3.629], [4.765, 5.103, 5.553], [0.125, 9.012, 8.057], [7.911, 4.748, 0.204], [6.012, 3.861, 8.777], [3.84, 2.585, 3.154], [7.345, 10.358, 1.12], [8.215, 2.328, 5.815], [10.638, 0.94, 1.257], [0.217, 6.346, 6.648], [6.72, 1.41, 9.195], [5.683, 0.284, 3.241], [8.967, 6.157, 8.714], [2.642, 1.299, 0.636], [0.55, 1.212, 3.959], [3.616, 1.664, 8.845], [5.346, 10.582, 6.17], [2.226, 6.108, 4.594], [7.081, 5.655, 3.894], [6.648, 7.254, 6.769], [8.862, 3.092, 9.13], [4.014, 5.938, 7.99], [1.79, 0.166, 6.905], [8.344, 7.2, 2.071], [1.826, 8.962, 4.543], [2.562, 4.516, 2.061], [4.029, 6.836, 0.385]], "Zr": [[3.848, 2.883, 1.182], [7.33, 1.444, 2.457], [3.375, 4.444, 4.091], [8.561, 6.232, 6.859], [10.585, 0.104, 7.629], [9.652, 4.915, 10.085], [3.101, 7.734, 3.414], [7.507, 2.735, 7.625], [4.561, 4.07, 7.287], [1.611, 3.184, 9.211], [3.252, 9.653, 6.12]]}}, "structure_relaxed_by_dft": {"cubic_cell_side_angstrom": 10.854, "positions_angstrom": {"Hf": [[0.327, 8.32, 5.915], [7.907, 9.017, 2.75], [7.347, 9.342, 6.419], [9.521, 1.066, 4.939], [2.307, 5.938, 0.497], [10.288, 7.042, 2.196], [1.794, 1.786, 5.559], [2.673, 0.088, 9.87], [0.253, 8.21, 9.84], [9.847, 1.548, 10.475], [7.702, 9.56, 10.112], [4.964, 1.396, 4.798], [7.805, 3.962, 4.525], [6.714, 3.074, 10.555], [5.215, 0.462, 8.193], [5.761, 6.876, 4.792], [0.259, 5.388, 4.785], [5.073, 10.143, 1.572], [1.984, 6.018, 7.733]], "La": [[4.714, 7.828, 9.111], [6.256, 6.251, 1.295], [1.097, 10.278, 2.382], [0.372, 3.003, 2.332]], "O": [[6.374, 2.646, 3.881], [6.578, 9.619, 8.336], [2.26, 7.92, 6.841], [5.659, 2.0, 6.816], [3.686, 2.885, 5.6], [9.996, 9.056, 2.393], [2.506, 3.949, 7.455], [10.436, 10.177, 5.62], [3.344, 9.465, 2.235], [0.583, 4.8, 8.782], [3.172, 0.454, 4.765], [10.819, 6.322, 0.222], [5.921, 8.469, 2.266], [8.985, 8.143, 6.566], [1.572, 7.302, 1.935], [4.552, 10.265, 10.437], [2.815, 4.071, 10.45], [1.939, 6.988, 9.499], [8.211, 2.074, 0.728], [8.44, 0.195, 6.737], [6.575, 7.945, 10.405], [1.383, 3.663, 4.586], [9.271, 4.986, 5.505], [10.41, 5.102, 2.885], [8.964, 2.613, 3.375], [0.076, 3.303, 10.791], [6.995, 4.45, 6.514], [4.432, 6.196, 3.189], [0.796, 1.198, 9.23], [9.285, 8.502, 10.468], [1.346, 9.602, 10.667], [7.168, 8.517, 4.566], [4.318, 8.279, 4.914], [10.8, 1.878, 6.514], [10.537, 7.282, 4.257], [5.612, 1.645, 1.033], [3.687, 9.85, 8.179], [5.333, 4.135, 0.695], [9.249, 0.024, 9.307], [8.321, 0.045, 3.654], [4.694, 5.24, 5.513], [0.156, 8.988, 8.027], [7.921, 4.697, 0.204], [6.073, 3.795, 8.757], [3.837, 2.596, 3.153], [7.334, 10.318, 1.144], [8.34, 2.449, 5.805], [10.591, 0.947, 1.304], [0.267, 6.32, 6.634], [6.717, 1.331, 9.216], [5.678, 0.255, 3.246], [8.916, 6.112, 8.688], [2.633, 1.256, 0.675], [0.573, 1.232, 4.0], [3.576, 1.65, 8.843], [5.333, 10.5, 6.17], [2.175, 6.12, 4.514], [6.994, 5.635, 3.797], [6.513, 7.269, 6.725], [8.863, 3.027, 9.111], [4.044, 5.862, 8.035], [1.779, 0.155, 6.87], [8.319, 7.172, 2.056], [1.785, 8.97, 4.535], [2.518, 4.482, 2.039], [4.003, 6.816, 0.362]], "Zr": [[3.841, 2.86, 1.181], [7.333, 1.416, 2.455], [3.367, 4.469, 4.069], [8.367, 6.239, 6.866], [10.552, 0.11, 7.618], [9.652, 4.874, 10.034], [3.051, 7.73, 3.366], [7.518, 2.619, 7.603], [4.692, 4.112, 7.197], [1.681, 3.141, 9.15], [3.232, 9.63, 6.099]]}}, "run_times": ["melt and quench on the learned potential PET-MAD-S 1.6 (with VASP's single points, to correct its pressure), 6 runs (98 to 100 atoms): 7,110 to 9,488 s each on 4 vCPUs (AMD EPYC).", "r²SCAN+rVV10 relaxation in VASP, 6 runs (98 to 100 atoms): 499 to 4,974 s each on 16 vCPUs (AMD EPYC, Intel Xeon).", "r²SCAN response to a field in VASP, 4 runs (100 atoms): 1,990 to 4,044 s each on 16 vCPUs (AMD EPYC).", "r²SCAN+rVV10 force constants in VASP, 4 runs (100 atoms): 772 to 1,202 s each on 16 vCPUs (AMD EPYC).", "r²SCAN+rVV10 elastic constants in VASP, 6 runs (98 to 100 atoms): 1,135 to 3,195 s each on 16 vCPUs (AMD EPYC, Intel Xeon).", "HSE06 levels in VASP, 4 runs (100 atoms): 227 to 382 s each on 16 vCPUs (AMD EPYC, Intel Xeon).", "r²SCAN optical spectrum in VASP, 4 runs (100 atoms): 720 to 1,293 s each on 16 vCPUs (AMD EPYC, Intel Xeon)."]}